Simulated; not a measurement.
{"formula": "La2AlGe", "space_group": "Amm2", "property": "relaxed structure and formation energy", "method": {"name": "r²SCAN", "program": "dft", "known_error": "On alloys and other crystals with few anions or none in our tests, it missed measured formation enthalpies by 0.05 eV per atom and volumes by 1.5% on average. Its competing phases and elements may have used any of our builds. Put on one zero, their energies agreed within 0.13 meV per atom in nine of ten, but about one magnetic run in fifty ended in another state."}, "notes": ["A learned potential took the relaxation's first steps, and DFT finished it. No distortion of lower symmetry was looked for, except any that an order of spins or orbitals brings, so the crystal may be unstable against one.", "The states at the Fermi level are averaged over about 0.1 eV.", "A label such as La1 counts that element's sites, in the structure's order.", "The formation energy is relative to double hcp La, fcc Al and diamond Ge.", "Our list of phases has no other structure of this formula, so none was compared.", "The relaxed crystal is itself among the listed phases, one from the Materials Project."], "structure": {"cell": {"a": 4.195, "b": 4.594, "c": 11.668}, "sites": [["La", "2a", 0, 0, 0], ["La", "2b", 0.5, 0, 0.2868], ["Al", "2a", 0, 0, 0.7078], ["Ge", "2b", 0.5, 0, 0.5731]], "relaxed_in": "r²SCAN", "before_relaxation": {"source": "a calculated one from the Materials Project", "space_group": "Amm2", "cell": {"a": 4.199, "b": 4.616, "c": 11.607}, "sites": [["La", "2a", 0, 0, 0], ["La", "2b", 0.5, 0, 0.2851], ["Al", "2a", 0, 0, 0.7071], ["Ge", "2b", 0.5, 0, 0.572]]}}, "values": {"formation_energy_eV_per_atom": -0.75, "energy_above_hull_meV_per_atom": 31, "cohesive_energy_eV_per_atom": 4.58, "band_gap_eV": 0.0, "states_at_fermi_level_per_eV_per_atom": 0.42, "unenhanced_sommerfeld_coefficient_mJ_per_K2_per_mol_of_atoms": 0.99, "density_g_per_cm3": 5.57, "volume_Å3_per_atom": 28.11, "magnetic_order": "antiferromagnetic", "kind_of_order_is_decided_in_this_method": true, "net_moment_μB_per_formula_unit": 0.0, "dimensions_of_bonding": 3, "is_polar": true, "nearest_neighbours_Å": {"Al–Ge": 2.62, "La–Ge": 3.23, "La–Al": 3.24}, "neighbours": {"La1": "4 Ge at 3.23 Å, 3 Al (2 at 3.34 and 1 at 3.41 Å) and 6 La (2 at 3.95 and 4 at 3.98 Å)", "La2": "4 Al at 3.24 Å, 3 Ge (1 at 3.34 and 2 at 3.39 Å) and 6 La (2 at 3.95 and 4 at 3.98 Å)", "Al": "2 Ge at 2.62 Å (106° apart) and 7 La (4 at 3.24, 2 at 3.34 and 1 at 3.41 Å)", "Ge": "2 Al at 2.62 Å (106° apart) and 7 La (4 at 3.23, 1 at 3.34 and 2 at 3.39 Å)"}, "lowest_mixture_of_other_formulas": [{"formula": "La4Ge3", "space_group": "I-43d", "share_of_atoms": 0.583, "formation_energy_eV_per_atom": -0.974, "structure_is_by_analogy": true}, {"formula": "LaAl2", "space_group": "Fd-3m", "share_of_atoms": 0.25, "formation_energy_eV_per_atom": -0.541, "structure_is_from": "the Materials Project"}, {"formula": "LaAl", "space_group": "Cmcm", "share_of_atoms": 0.167, "formation_energy_eV_per_atom": -0.466, "structure_is_from": "the Materials Project"}], "energy_above_that_mixture_meV_per_atom": 31}, "notes_on_the_results": {"notes": ["The hull is built from a list of measured and predicted phases of these elements, in the same method. Most of those were relaxed by a learned potential and then loosely by DFT, which in a few left the potential's cell as it was. Unlike the crystal, the competing phases and elements weren't searched for opposed orders of spins that no one atom holds, which could lower some of them.", "Each spin is spread over several atoms or lies between them. The spin density's absolute value adds up to 0.90 μB per formula unit, and the moments within atomic spheres, without their signs, to 0.15. The state that counts as parallel spins has a net moment of 1.03 μB per formula unit. DFT often gives a metal weak moments that the real one lacks, so this one's may not be real.", "Another opposed order of its spins, which wasn't relaxed, may lie as low, and would have somewhat different moments and bands."]}, "run_times": {"relaxation_and_ground_state": ["r²SCAN single point, 14 runs: from 4 s (4 atoms, 270 k-points, light settings) to 2.6 min (16 atoms, 90 k-points, spin-polarised, light settings) on 4 vCPUs, summing to 8.2 min.", "r²SCAN single point (8 atoms, 880 k-points, spin-polarised): 31 s on 16 vCPUs (AMD EPYC).", "r²SCAN relaxation, 3 runs (spin-polarised): from 25 s (4 atoms, 320 k-points, 5 steps) to 89 s (8 atoms, 168 k-points, 5 steps) on 4 vCPUs (Intel Xeon), summing to 3.4 min.", "r²SCAN single point, 12 runs (spin-polarised): from 9 s (4 atoms, 192 k-points, light settings) to 6.7 min (8 atoms, 880 k-points) on 4 vCPUs (Intel Xeon), summing to 19 min.", "r²SCAN single point, 5 runs (8 atoms, spin-polarised): from 52 s (880 k-points) to 5.5 min (2,240 k-points) on 16 vCPUs (Intel Xeon), summing to 12 min.", "r²SCAN single point, 2 runs (8 atoms, 880 k-points, spin-polarised): 17 to 19 min each on 4 vCPUs (Intel Xeon).", "r²SCAN relaxation (8 atoms, 168 k-points, spin-polarised, 5 steps): 80 s on 16 vCPUs (Intel Xeon).", "r²SCAN single point with band energies (8 atoms, 880 k-points, bands at 306 k-points, spin-polarised): 1.7 min on 16 vCPUs (Intel Xeon).", "Together these used 8.7 vCPU-hours."]}}